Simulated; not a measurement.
{"formula": "CoSb2", "space_group": "P2_1/c", "property": "Seebeck coefficient against doping and temperature", "of": {"carriers": "holes"}, "method": {"name": "Boltzmann equation at a constant relaxation time, on HSE06's bands with spin–orbit coupling, as our own script fitted them to its levels and r²SCAN's", "program": "The DFT code and BoltzTraP2 26.3.1", "known_error": "In our tests on five undoped semimetals at 300 K, it had the wrong sign in two, and missed the measured coefficients by 8 to 79 μV/K, while it gave another, Fe₂VAl, a false gap of about 1 eV. In later tests with the DFT code on ScAs and WSi₂, whose bands overlap by over 1 eV, it had the right signs, and missed their small coefficients by up to 7 μV/K. Our only test on a doped crystal whose bands overlap by over 0.1 eV in r²SCAN was Cu₃SbSe₄, which is really a semiconductor, and there it missed measured coefficients by up to 370 μV/K."}, "notes": ["BoltzTraP2 interpolated the bands from 660 k-points that symmetry leaves distinct, and misses further points near the edges by about 6 meV.", "Each mass is that of one parabolic band with as many holes and the same conductivity or Seebeck coefficient. Those are of the holes alone, and count the undoped crystal's own among them.", "The values without an axis are for grains of all orientations side by side. In so low a symmetry the axes are the conductivity's principal ones, which are found anew at each doping and temperature.", "While one sign of carrier conducts, the coefficient depends on how the relaxation time changes with energy, and not on its length. The second set of values has scattering in proportion to the density of states, which in doped crystals missed measurements by more, nearly always falling short, and sometimes had the wrong sign. Among undoped semimetals it had the measured sign in CoSi, NbP, NbAs, TaAs and ScAs, but on r²SCAN's bands not in Fe₂VAl.", "Doping only moves the Fermi level in the static crystal's bands, which is crude at 10²¹ per cm³. Phonon drag and polarons are left out, and whether the crystal can be so doped or so heated isn't calculated.", "The remaining notes are on the crystal's structure and ground state.", "r²SCAN puts the magnetic metals Cr, Fe and Co too low in energy beside many of their compounds, so one that has been made can seem unstable, most of all where that element is among its competing phases."], "caution": "Some of these results are doubtful; see the notes after them.", "structure": {"cell": {"a": 6.491, "b": 6.38, "c": 6.527, "beta": 116.97}, "sites": [["Co", "4e", 0.2307, 0, 0.2195], ["Sb", "4e", 0.1514, 0.6429, 0.3344], ["Sb", "4e", 0.3526, 0.1393, 0.6313]], "relaxed_in": "r²SCAN", "starting_structure": "a calculated one from the Materials Project"}, "values": {"net_doping_per_cm3": [1e+18, 1e+19, 1e+20, 1e+21], "seebeck_coefficient_microvolt_per_K": {"300 K": [8, 9, 17, 23], "600 K": [6, 7, 18, 44], "900 K": [4, 5, 16, 60]}, "seebeck_coefficient_with_scattering_by_density_of_states_microvolt_per_K": {"300 K": [48, 47, 40, -3], "600 K": [51, 51, 50, 2], "900 K": [41, 41, 42, 8]}, "seebeck_coefficient_by_axis_microvolt_per_K": {"best conducting": {"300 K": [7, 8, 15, 23], "600 K": [9, 10, 23, 43], "900 K": [2, 4, 22, 58]}, "second": {"300 K": [-14, -13, 2, 23], "600 K": [-32, -32, -22, 49], "900 K": [-32, -33, -32, 74]}, "third": {"300 K": [36, 36, 38, 21], "600 K": [52, 52, 56, 41], "900 K": [62, 62, 67, 46]}}, "conductivity_over_relaxation_time_1e18_per_ohm_m_s": {"300 K": [36, 36, 38, 86], "600 K": [43, 44, 45, 84], "900 K": [53, 53, 54, 83]}, "conductivity_over_relaxation_time_by_axis_1e18_per_ohm_m_s": {"best conducting": {"300 K": [58, 58, 60, 130], "600 K": [66, 66, 67, 130], "900 K": [77, 77, 78, 120]}, "second": {"300 K": [28, 28, 28, 68], "600 K": [37, 37, 36, 67], "900 K": [48, 48, 47, 67]}, "third": {"300 K": [23, 23, 26, 58], "600 K": [28, 28, 30, 57], "900 K": [33, 34, 35, 58]}}, "undoped_seebeck_coefficient_microvolt_per_K": {"300 K": 8, "600 K": 6, "900 K": 4}, "undoped_seebeck_coefficient_with_scattering_by_density_of_states_microvolt_per_K": {"300 K": 48, "600 K": 51, "900 K": 41}, "undoped_seebeck_coefficient_by_axis_microvolt_per_K": {"best conducting": {"300 K": 7, "600 K": 9, "900 K": 2}, "second": {"300 K": -14, "600 K": -32, "900 K": -32}, "third": {"300 K": 35, "600 K": 52, "900 K": 62}}, "undoped_conductivity_over_relaxation_time_1e18_per_ohm_m_s": {"300 K": 36, "600 K": 43, "900 K": 53}, "undoped_conductivity_over_relaxation_time_by_axis_1e18_per_ohm_m_s": {"best conducting": {"300 K": 57, "600 K": 66, "900 K": 77}, "second": {"300 K": 28, "600 K": 37, "900 K": 48}, "third": {"300 K": 23, "600 K": 28, "900 K": 33}}, "undoped_carriers_of_each_sign_per_cm3": {"300 K": 1.9e+20, "600 K": 2.5e+20, "900 K": 3.3e+20}, "fermi_level_below_the_valence_band_top_eV": {"300 K": [0.18, 0.18, 0.2, 0.45], "600 K": [0.2, 0.2, 0.22, 0.43], "900 K": [0.21, 0.21, 0.23, 0.42]}, "conductivity_mass_in_electron_masses": {"300 K": [0.23, 0.23, 0.24, 0.33], "600 K": [0.25, 0.25, 0.25, 0.34], "900 K": [0.28, 0.28, 0.28, 0.36]}, "seebeck_mass_in_electron_masses": {"300 K": [0.73, 0.73, 0.71, 0.75], "600 K": [0.72, 0.72, 0.72, 0.78], "900 K": [0.75, 0.75, 0.75, 0.84]}, "highest_power_factor_over_relaxation_time_1e10_W_per_m_K2_s": {"300 K": 4.4, "600 K": 16, "900 K": 29}, "doping_at_that_power_factor_per_cm3": {"300 K": 8e+20, "600 K": 1e+21, "900 K": 1e+21}, "seebeck_coefficient_at_that_power_factor_microvolt_per_K": {"300 K": 24, "600 K": 44, "900 K": 60}, "overlap_of_these_bands_eV": 0.34}, "ground_state": {"method": "r²SCAN", "program": "dft", "energy_above_hull_meV_per_atom": 36, "magnetic_order": "none"}, "notes_on_the_results": {"notes": ["The bands are r²SCAN's, corrected by a fit to HSE06's own levels at 63 k-points. Near the edges the fit misses a point that is left out of it by about 15 meV, on average.", "The bands have an overlap of 0.34 eV, against an overlap of 0.22 eV in r²SCAN with spin–orbit coupling. A narrow gap or an overlap can change much with the method, and these results with it. HSE06 was made self-consistent on a thin k-mesh, which can widen a narrow gap by about 0.05 eV.", "Within 0.3 eV of their top, the valence bands have maxima at a point near k = (0.25, 0, 0.25) (2 valleys) and at a point near k = (0.42, 0, −0.28) (2 valleys, 0.06 eV lower). Here k is in the reciprocal axes of the conventional cell. Valleys with a barrier of under 15 meV between them count as one.", "If the real crystal has a gap, even HSE06 may leave it too narrow or closed, since the structure was relaxed without one, which can move the bonds that set it.", "The undoped crystal's own electrons and holes change the coefficient by 10 μV/K or more up to 10²⁰ per cm³ at 300 K, up to 10²⁰ at 600 K and up to 10²¹ at 900 K, and the second set's often at heavier doping and lower temperature too. Those values hang on the overlap, and on giving electrons and holes the same relaxation time.", "The undoped values hang on the overlap, and the coefficient above all on the assumption that electrons and holes have the same relaxation time.", "The highest power factor is sought among the dopings of 10¹⁷ to 10²¹ per cm³ that give the coefficient the carriers' own sign, and leave the Fermi level within 0.5 eV of the overlap. At 600 and 900 K it is still rising at one of those limits. At 300, 600 and 900 K its coefficient is under 100 μV/K in size, so the carriers' own conduction of heat would leave a poor thermoelectric."]}, "run_times": {"this_property": ["r²SCAN+SOC single point with band energies, 16 runs (12 atoms, 240 k-points): from 29 s (bands at 9 k-points) to 55 s (bands at 67 k-points) on 16 vCPUs (AMD EPYC), summing to 13 min.", "Gaussian-process model of a hybrid's correction to the bands, 5 runs: 1 to 2 s each on 4 vCPUs (AMD EPYC), summing to 7 s.", "HSE06+SOC single point with band energies, 8 runs (12 atoms, 20 k-points, light settings): from 75 s to 1.9 min (both of those: bands at 6 k-points) on 32 vCPUs (AMD EPYC), summing to 12 min.", "BoltzTraP2, band interpolation and Boltzmann transport (12 atoms, 10 bands, 660 irreducible k-points): 28 s on 4 vCPUs (AMD EPYC).", "BoltzTraP2, band interpolation and search for valleys (12 atoms, 10 bands, 660 irreducible k-points): 22 s on 4 vCPUs (AMD EPYC).", "Together these used 9.9 vCPU-hours."]}}